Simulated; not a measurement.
{"formula": "FeNi6Rh", "space_group": "P-6m2", "property": "electric field gradients and quadrupole couplings", "method": {"name": "r²SCAN", "program": "our DFT code", "known_error": "In our tests on 74 crystals, none a known magnet or with a U, 83 quadrupole couplings lay typically 10% from the measured ones, but small ones can be far off, and in four salts with nearly degenerate d orbitals Fe's Mössbauer splittings were mostly 1.6 to 3 times too large."}, "notes": ["The gradients are for atoms at rest. Vzz is the tensor's principal value of largest size. A coupling is the size of eQVzz/h, for the isotope's tabulated quadrupole moment Q (Stone, IAEA, INDC(NDS)-0833, 2021). A site's number counts its element's sites in the structure's order.", "The gradients are those of the magnetic state, whose order, uneven filling of the orbitals or slight distortion can give a site a gradient or an asymmetry that the structure's symmetry forbids. Where it makes a site's atoms differ, the largest is given. An NQR line leaves out the hyperfine field of that order, which would split it.", "The remaining notes are on the crystal's structure and ground state.", "r²SCAN puts the magnetic metals Cr, Fe and Co too low in energy beside many of their compounds, so one that has been made can seem unstable, most of all where that element is among its competing phases.", "r²SCAN can give a metal moments that are too large, or that the real one lacks, and can choose the wrong order."], "caution": "Some of these results are doubtful; see the notes after them.", "values": {"sites": {"Fe": {"Vzz_1e21_V_per_m2": null}, "Ni1": {"Vzz_1e21_V_per_m2": 1.64, "asymmetry": 0.88, "Vzz_axis": "at right angles to c (towards a neighbouring Fe)", "isotope": "61Ni", "quadrupole_coupling_size_MHz": 6.44, "highest_NQR_line_MHz": 3.61}, "Ni2": {"Vzz_1e21_V_per_m2": -2.85, "asymmetry": 0.4, "Vzz_axis": "at right angles to c (towards a neighbouring Rh)", "isotope": "61Ni", "quadrupole_coupling_size_MHz": 11.2, "highest_NQR_line_MHz": 5.73}, "Rh": {"Vzz_1e21_V_per_m2": 2.24, "asymmetry": 0.0}}}, "structure": {"cell": {"a": 5.033, "c": 4.089}, "sites": [["Fe", "1a", 0, 0, 0], ["Ni", "3j", 0.5012, 0.4988, 0], ["Ni", "3k", 0.8302, 0.1698, 0.5], ["Rh", "1d", "1/3", "2/3", 0.5]], "relaxed_in": "r²SCAN", "starting_structure": "a calculated one from the Alexandria database"}, "ground_state": {"method": "r²SCAN", "program": "our DFT code", "energy_above_hull_meV_per_atom": 31, "magnetic_order": "ferromagnetic"}, "notes_on_the_results": {"notes": ["In 10²¹ V/m², Vzz comes out as +0.01 (asymmetry 0.00) at Fe. That isn't given as a value, since it changes much with the k-points.", "By Löwdin's projections, Ni1's d orbitals hold 8.78 electrons, and dxy + dx²−y² − (dxz + dyz)/2 − dz² is +0.01, with z along the axis of Vzz; Ni2's d orbitals hold 8.79 electrons, and dxy + dx²−y² − (dxz + dyz)/2 − dz² is −0.03, with z along the axis of Vzz. These counts move charge from anions to cations, so they compare only between sites with like neighbours, and to about 0.03 electron. A positive imbalance makes Vzz more positive, but uneven p orbitals, which aren't counted, often outweigh it.", "The gradient at Ni1 and Ni2 is less sure than the known error says. In our repeats of gradients over 0.3 × 10²¹ V/m² that passed our other checks, our DFT code's and VASP's sizes differed by over a quarter at 17 of 48 sites of Ni and 12 of 44 of Ir, against 4% of all others.", "At Rh, a coarser mesh of k-points may change the gradient by up to a quarter, or by 0.04 × 10²¹ V/m² where it is small.", "Where the asymmetry is near 1, Vzz's sign and axis say little.", "The remaining notes are on the crystal's structure and ground state.", "The ground state leaves out spin–orbit coupling, which is strong on Rh, and can change or remove the moments, and with them the order and any gap."]}, "run_times": {"this_property": ["Our DFT code, r²SCAN single point with electric field gradients, 2 runs (8 atoms, spin-polarised): 1.8 min (2,704 k-points) and 4.2 min (5,120 k-points) on 16 vCPUs (Intel Xeon).", "Our DFT code, r²SCAN single point (8 atoms, 1,200 k-points, spin-polarised): 5.2 min on 4 vCPUs (Intel Xeon).", "Together these used 1.9 vCPU-hours."]}}